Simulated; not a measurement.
{"formula": "Mg4GeS6", "space_group": "Cc", "property": "effective masses", "method": {"name": "r²SCAN without spin–orbit coupling or phonons, as the bare bands' conductivity masses, averaged over each edge's carriers at 300 K", "program": "The DFT code and BoltzTraP2 26.3.1", "known_error": "In our tests against HSE06 with spin–orbit coupling, r²SCAN's mean masses were 8% off for the electrons of 12 semiconductors and 13% off for the holes of nine, which were mostly too light."}, "notes": ["A carrier's mass is the harmonic mean over directions.", "The distance to the next band is the least at one k-point, among the states within 0.1 eV of the edge.", "The remaining notes are on the crystal's structure and ground state.", "The gap in r²SCAN is typically 20 to 30% too narrow, by our tests."], "values": {"electron_mass_mₑ": 0.36, "electron_masses_by_direction_mₑ": {"at 17° from the normal to the bc plane": 0.34, "at 17° from c": 0.36, "along b": 0.37}, "electron_density_of_states_mass_mₑ": 0.35, "effective_density_of_conduction_states_at_300_K_per_cm3": 5.1e+18, "conduction_bottom_at": "Γ", "distance_to_the_next_conduction_band_eV": 0.87, "hole_mass_mₑ": 1.2, "hole_masses_by_direction_mₑ": {"at 5° from a": 0.59, "along b": 1.6, "at 5° from the normal to the ab plane": 5.0}, "hole_density_of_states_mass_mₑ": 1.4, "effective_density_of_valence_states_at_300_K_per_cm3": 4.1e+19, "valence_top_at": "Γ", "distance_to_the_next_valence_band_eV": 0.0}, "structure": {"cell": {"a": 12.186, "b": 6.945, "c": 12.245, "beta": 110.26}, "sites": [["Mg", "4a", 0, 0.089, 0], ["Mg", "4a", 0.136, 0.3137, 0.3494], ["Mg", "4a", 0.3235, 0.385, 0.691], ["Mg", "4a", 0.3465, 0.1123, 0.0003], ["Ge", "4a", 0.0708, 0.2213, 0.7514], ["S", "4a", 0.123, 0.4786, 0.6768], ["S", "4a", 0.1395, 0.0423, 0.2034], ["S", "4a", 0.145, 0.2721, 0.9405], ["S", "4a", 0.3243, 0.2401, 0.5069], ["S", "4a", 0.3799, 0.2705, 0.1913], ["S", "4a", 0.4528, 0.2811, 0.887]], "relaxed_in": "r²SCAN", "starting_structure": "a calculated one from the Alexandria database"}, "ground_state": {"method": "r²SCAN", "program": "dft", "energy_above_hull_meV_per_atom": 60, "magnetic_order": "none"}, "run_times": {"this_property": ["r²SCAN single point with band energies, 6 runs (22 atoms, 24 k-points): from 18 s (bands at 34 k-points) to 60 s (bands at 320 k-points) on 16 vCPUs (AMD EPYC), summing to 4.5 min.", "BoltzTraP2, band interpolation and Boltzmann transport (22 atoms, 6 bands, 562 irreducible k-points): 13 s on 4 vCPUs (AMD EPYC).", "Together these used 72 vCPU-minutes."]}}